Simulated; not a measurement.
{"material": "amorphous SiO₂ on Si₃Ge", "family": "amorphous insulators on silicon, germanium and other cubic channels", "design": {"channel": "Si3Ge", "host": "Si", "guest": null, "share": 0.4, "nitrogen": 0}, "what": "one periodic stack of amorphous SiO₂ and Si₃Ge(001), with two interfaces", "formula": "Ge24O104Si108", "method": "A stack is periodic, with two abrupt interfaces on Si₃Ge(001), and has no native oxide, interlayer, hydrogen or fixed charge. The insulator has just enough extra anions to take the electrons of the faces' cut bonds. The channel is an unstrained, ordered cell of eight atoms, and not a random alloy. The insulator was melted and quenched between the faces by the learned potential PET-MAD, with every mass set to 25 u, under restraints that keep the channel whole, its back bonds free of anions, the anions apart and the film unpolarised. Then r²SCAN relaxed it for up to about eight steps at one k-point, with the channel's inner planes held, and lined up the two sides by the potentials at their atoms. The insulator's edges are medians over 6 cells of the glass alone, which PET-MAD quenched and r²SCAN relaxed. They are from PBE0 with 1/ε∞ of exact exchange, in one snapshot of PET-MAD's zero-point and 300 K vibrations. The channel's edges are HSE06's at r²SCAN's lattice, with the valence edge raised as spin–orbit coupling raises r²SCAN's. The code is our DFT code, but for the channel's lattice and spin–orbit shift and the glass's ε∞, which are VASP's.", "check_against_measurements": {"summary": "This method failed its check, against internal photoemission from one group on 12 channels and photoemission from seven groups on silicon. Between channels, a change in the insulator's conduction edge over the channel's valence edge was 0.68 eV off (root mean square), where 0.5 was allowed and predicting no change gives 0.70. A change of insulator was 0.69 eV off for electrons, against 0.64, and 0.87 for holes, against 0.92. Without silica, both were about twice as far off as predicting no change. Against internal photoemission, the conduction edges of insulators other than silica lay 0.5 eV too low on silicon, on average, and 0.5 eV too high on germanium. Barriers for holes were 0.7 eV too high on average, and Al₂O₃'s and HfO₂'s on silicon 0.9 to 2.3 eV too high. Nine of the alloy channels weren't compared, SiGe among them. The channel's gap, which the barrier for electrons subtracts, is unchecked, as are the density, the permittivity and the bonds.", "properties": {}}, "caveats": ["The potential feels no long-range field, and it sets where the ions near the interface end up, and so the interface's dipole. Melting eight pairs again in r²SCAN moved their mean barriers by up to 0.7 eV, and the standard errors leave that out.", "A stack has a gap if r²SCAN gives it over 0.3 eV at its one k-point. The others are averaged in, and the mean is unsound if they are the majority.", "By our own rule, a cell is partly crystallised if its cations' strongest Bragg peak is over half a perfect crystal's. Glassy ones have 0.15 to 0.4 of it, and some lie between.", "The hybrid's gaps of these glasses can miss those of real films by about 2 eV either way. Silica's is 9.9 eV against a measured 8.9 (Afanas'ev and Stesmans, 2000)."], "against_photoemission": "This very pair wasn't compared. In the check's SiO₂ on Si, the insulator's conduction edge over the channel's valence edge is 0.11 eV below the median of 3 series of measurements (whose values span 0.2 eV), and the barrier for holes is 1.13 eV above the median of 5 series of measurements (whose values span 0.5 eV). This design may miss by another amount.", "this_stack": {"electron_barrier_ev": 2.627, "hole_barrier_ev": 6.288, "r2scan_gap_at_one_k_point_ev": 0.456}, "mean_of_all_stacks": {"electron_barrier_ev": 3.341, "hole_barrier_ev": 5.574, "percent_with_a_gap": 80.0}, "partly_crystallised": false, "strongest_bragg_peak_of_the_cations": 0.223, "mean_atom_of_the_channel_faces": {"bonds_to_insulator_anions": 2.062, "bonds_to_insulator_cations": 0.0, "bonds_along_the_face": 0.0, "share_with_under_four_bonds": 0.062}, "largest_force_left_ev_angstrom": 0.073, "quench_ps": 13.8, "structure_from_learned_potential": {"lattice_angstrom": [[10.99, 0.0, 0.0], [0.0, 10.99, 0.0], [0.0, 0.0, 32.634]], "sites_fractional": [["Si", 0.0208, 0.0195, 0.4194], ["Si", 0.2209, 0.2348, 0.415], ["Si", 0.9854, 0.5013, 0.4212], ["Si", 0.2771, 0.786, 0.4376], ["Si", 0.4719, 0.9828, 0.4085], ["Si", 0.7699, 0.2996, 0.4271], ["Si", 0.5079, 0.5258, 0.4074], ["Si", 0.7276, 0.7139, 0.4226], ["Ge", 0.118, 0.3847, 0.3779], ["Si", 0.373, 0.138, 0.3759], ["Ge", 0.1275, 0.8641, 0.382], ["Si", 0.3636, 0.6464, 0.376], ["Ge", 0.628, 0.3747, 0.3774], ["Si", 0.8703, 0.1376, 0.3857], ["Ge", 0.6335, 0.8717, 0.381], ["Si", 0.8768, 0.632, 0.3783], ["Si", 0.9946, 0.2501, 0.3378], ["Ge", 0.2474, 0.9961, 0.3368], ["Si", 0.0017, 0.7519, 0.3368], ["Ge", 0.2519, 0.5057, 0.336], ["Si", 0.5039, 0.2519, 0.3355], ["Ge", 0.7551, 0.0087, 0.3394], ["Si", 0.5004, 0.753, 0.3355], ["Ge", 0.7546, 0.5033, 0.3354], ["Si", 0.1236, 0.1264, 0.2947], ["Si", 0.3764, 0.3736, 0.2947], ["Si", 0.1236, 0.6264, 0.2947], ["Si", 0.3764, 0.8736, 0.2947], ["Si", 0.6236, 0.1264, 0.2947], ["Si", 0.8764, 0.3736, 0.2947], ["Si", 0.6236, 0.6264, 0.2947], ["Si", 0.8764, 0.8736, 0.2947], ["Si", 0.9986, 0.0014, 0.2535], ["Si", 0.2514, 0.2486, 0.2535], ["Si", 0.9986, 0.5014, 0.2535], ["Si", 0.2514, 0.7486, 0.2535], ["Si", 0.4986, 0.0014, 0.2535], ["Si", 0.7514, 0.2486, 0.2535], ["Si", 0.4986, 0.5014, 0.2535], ["Si", 0.7514, 0.7486, 0.2535], ["Ge", 0.1236, 0.3736, 0.2114], ["Si", 0.3764, 0.1264, 0.2114], ["Ge", 0.1236, 0.8736, 0.2114], ["Si", 0.3764, 0.6264, 0.2114], ["Ge", 0.6236, 0.3736, 0.2114], ["Si", 0.8764, 0.1264, 0.2114], ["Ge", 0.6236, 0.8736, 0.2114], ["Si", 0.8764, 0.6264, 0.2114], ["Si", 0.9986, 0.2486, 0.1684], ["Ge", 0.2514, 0.0014, 0.1684], ["Si", 0.9986, 0.7486, 0.1684], ["Ge", 0.2514, 0.5014, 0.1684], ["Si", 0.4986, 0.2486, 0.1684], ["Ge", 0.7514, 0.0014, 0.1684], ["Si", 0.4986, 0.7486, 0.1684], ["Ge", 0.7514, 0.5014, 0.1684], ["Si", 0.1236, 0.1264, 0.1263], ["Si", 0.3764, 0.3736, 0.1263], ["Si", 0.1236, 0.6264, 0.1263], ["Si", 0.3764, 0.8736, 0.1263], ["Si", 0.6236, 0.1264, 0.1263], ["Si", 0.8764, 0.3736, 0.1263], ["Si", 0.6236, 0.6264, 0.1263], ["Si", 0.8764, 0.8736, 0.1263], ["Si", 0.9987, 0.0035, 0.0892], ["Si", 0.2545, 0.245, 0.0849], ["Si", 0.002, 0.4992, 0.0828], ["Si", 0.2518, 0.7441, 0.0822], ["Si", 0.5106, 0.9931, 0.0825], ["Si", 0.7526, 0.2479, 0.0853], ["Si", 0.4958, 0.5049, 0.0841], ["Si", 0.7628, 0.7429, 0.0812], ["Ge", 0.1279, 0.3715, 0.0419], ["Si", 0.3843, 0.1206, 0.0436], ["Ge", 0.1163, 0.883, 0.0452], ["Si", 0.3832, 0.6325, 0.0367], ["Ge", 0.6217, 0.3701, 0.045], ["Si", 0.891, 0.1307, 0.0463], ["Ge", 0.6411, 0.8663, 0.0357], ["Si", 0.8935, 0.6205, 0.0348], ["Si", 0.0357, 0.2187, 0.0023], ["Ge", 0.242, 0.0109, 0.0018], ["Si", 0.9831, 0.7411, 0.9772], ["Ge", 0.2652, 0.4818, 0.9969], ["Si", 0.4774, 0.2697, 0.0038], ["Ge", 0.8252, 0.9721, 0.0017], ["Si", 0.5383, 0.7209, 0.9924], ["Ge", 0.7372, 0.5035, 0.0013], ["O", 0.7292, 0.1676, 0.7116], ["O", 0.1156, 0.9588, 0.7479], ["O", 0.5403, 0.2933, 0.6903], ["O", 0.4855, 0.5767, 0.5181], ["Si", 0.913, 0.0337, 0.6234], ["Si", 0.1735, 0.1386, 0.5508], ["O", 0.8199, 0.6064, 0.7841], ["O", 0.7672, 0.7267, 0.4704], ["O", 0.6279, 0.3397, 0.7624], ["O", 0.7156, 0.5086, 0.5022], ["O", 0.556, 0.2355, 0.8242], ["Si", 0.2038, 0.3521, 0.501], ["O", 0.0085, 0.9778, 0.8203], ["Si", 0.7678, 0.6443, 0.5123], ["O", 0.4015, 0.3523, 0.8977], ["O", 0.588, 0.5698, 0.59], ["Si", 0.4142, 0.4798, 0.8722], ["O", 0.4838, 0.7949, 0.581], ["O", 0.383, 0.3734, 0.9903], ["Si", 0.9225, 0.4973, 0.8743], ["O", 0.4004, 0.3615, 0.7708], ["O", 0.0424, 0.5328, 0.9001], ["O", 0.8755, 0.0084, 0.9505], ["O", 0.5265, 0.2196, 0.9601], ["O", 0.8798, 0.0332, 0.7507], ["O", 0.1282, 0.122, 0.4208], ["Si", 0.4456, 0.7347, 0.9041], ["O", 0.6218, 0.3551, 0.9007], ["Si", 0.4061, 0.3047, 0.6716], ["Si", 0.8334, 0.7419, 0.8042], ["Si", 0.8397, 0.7342, 0.8918], ["Si", 0.8116, 0.0478, 0.7069], ["O", 0.9271, 0.3795, 0.761], ["O", 0.058, 0.3865, 0.5024], ["O", 0.9623, 0.5466, 0.6302], ["Si", 0.0798, 0.2036, 0.8632], ["O", 0.4187, 0.0521, 0.8157], ["O", 0.9051, 0.6067, 0.5239], ["Si", 0.1527, 0.6257, 0.7289], ["O", 0.0409, 0.9797, 0.6063], ["Si", 0.2377, 0.8695, 0.7689], ["Si", 0.8989, 0.1411, 0.9313], ["O", 0.1808, 0.8317, 0.4723], ["O", 0.9185, 0.8129, 0.7704], ["O", 0.8662, 0.1548, 0.6004], ["O", 0.9759, 0.1332, 0.8893], ["O", 0.765, 0.1974, 0.9247], ["O", 0.1412, 0.1278, 0.9856], ["O", 0.1362, 0.3202, 0.8858], ["O", 0.4743, 0.5924, 0.8966], ["O", 0.4443, 0.4676, 0.4483], ["O", 0.201, 0.0676, 0.6781], ["O", 0.3462, 0.6828, 0.4648], ["Si", 0.9738, 0.9472, 0.774], ["Si", 0.7078, 0.3659, 0.5153], ["O", 0.0384, 0.8585, 0.5371], ["Si", 0.2814, 0.391, 0.7443], ["Si", 0.2949, 0.0685, 0.638], ["Si", 0.6378, 0.8597, 0.8529], ["O", 0.7874, 0.4312, 0.956], ["O", 0.9015, 0.7498, 0.936], ["O", 0.341, 0.6706, 0.6271], ["Si", 0.2008, 0.8354, 0.928], ["Si", 0.9284, 0.2493, 0.5687], ["Si", 0.5233, 0.3562, 0.7983], ["O", 0.3591, 0.9329, 0.6357], ["Si", 0.5273, 0.105, 0.8443], ["O", 0.8229, 0.3124, 0.5409], ["O", 0.9983, 0.9802, 0.4675], ["O", 0.8611, 0.3672, 0.8829], ["O", 0.0949, 0.5499, 0.5555], ["O", 0.0397, 0.5747, 0.4618], ["Si", 0.3566, 0.8079, 0.607], ["Si", 0.0906, 0.8562, 0.5838], ["O", 0.3769, 0.8969, 0.4322], ["O", 0.5036, 0.8121, 0.8658], ["O", 0.3645, 0.9228, 0.7516], ["O", 0.975, 0.4953, 0.8282], ["O", 0.2614, 0.5274, 0.7262], ["O", 0.2775, 0.1301, 0.7551], ["Si", 0.9362, 0.515, 0.7814], ["O", 0.6349, 0.0041, 0.8429], ["Si", 0.1661, 0.0978, 0.7249], ["Si", 0.062, 0.4848, 0.5995], ["O", 0.1225, 0.7491, 0.9595], ["O", 0.2695, 0.9409, 0.9533], ["Si", 0.6069, 0.2314, 0.7287], ["O", 0.1144, 0.8894, 0.891], ["Si", 0.5104, 0.2644, 0.9133], ["O", 0.2417, 0.2639, 0.5381], ["O", 0.2508, 0.2842, 0.4602], ["O", 0.2256, 0.4874, 0.9444], ["Si", 0.172, 0.4594, 0.8997], ["Si", 0.3849, 0.5544, 0.4834], ["Si", 0.0399, 0.2888, 0.7727], ["O", 0.6352, 0.6156, 0.9804], ["O", 0.0403, 0.5852, 0.7563], ["O", 0.4991, 0.4653, 0.8307], ["O", 0.918, 0.0639, 0.6723], ["O", 0.0567, 0.1898, 0.735], ["O", 0.6621, 0.7594, 0.6316], ["O", 0.2919, 0.3062, 0.7033], ["O", 0.1884, 0.4818, 0.6244], ["O", 0.1653, 0.3641, 0.7723], ["O", 0.0062, 0.352, 0.5917], ["Si", 0.7583, 0.3435, 0.9181], ["Si", 0.3289, 0.5222, 0.6208], ["O", 0.9679, 0.867, 0.0054], ["O", 0.5192, 0.1188, 0.7447], ["Si", 0.1026, 0.9272, 0.4987], ["O", 0.7348, 0.9267, 0.6921], ["O", 0.0236, 0.2325, 0.8176], ["O", 0.3875, 0.1818, 0.6444], ["O", 0.2193, 0.8819, 0.8172], ["Si", 0.4032, 0.0601, 0.767], ["O", 0.4955, 0.7777, 0.9485], ["O", 0.4071, 0.4393, 0.6518], ["O", 0.3776, 0.4712, 0.5769], ["O", 0.7021, 0.7253, 0.5478], ["O", 0.0995, 0.667, 0.6848], ["O", 0.2305, 0.1013, 0.5946], ["O", 0.3002, 0.7549, 0.9037], ["O", 0.7053, 0.2866, 0.4724], ["O", 0.2692, 0.508, 0.8646], ["O", 0.2681, 0.4837, 0.5008], ["O", 0.6156, 0.619, 0.4225], ["Si", 0.1322, 0.9605, 0.8484], ["O", 0.9086, 0.7588, 0.8474], ["O", 0.237, 0.8364, 0.579], ["O", 0.7239, 0.824, 0.8914], ["O", 0.4939, 0.1336, 0.8908], ["O", 0.0282, 0.165, 0.5454], ["O", 0.2175, 0.7407, 0.7499], ["Si", 0.5108, 0.4895, 0.5575], ["Si", 0.0266, 0.5329, 0.511], ["Si", 0.6097, 0.7163, 0.5874], ["O", 0.582, 0.3657, 0.5426], ["O", 0.8148, 0.9256, 0.6169], ["O", 0.9641, 0.2452, 0.9598], ["O", 0.1824, 0.0975, 0.8553], ["O", 0.8786, 0.4007, 0.4331], ["O", 0.1936, 0.032, 0.5167], ["Si", 0.9925, 0.6766, 0.6511], ["O", 0.8736, 0.744, 0.6691], ["Si", 0.7681, 0.8369, 0.6535], ["O", 0.0416, 0.7486, 0.6116], ["O", 0.6976, 0.796, 0.8119], ["O", 0.8116, 0.5908, 0.8849]]}, "structure_after_r2scan": {"lattice_angstrom": [[10.99, 0.0, 0.0], [0.0, 10.99, 0.0], [0.0, 0.0, 32.634]], "sites_fractional": [["Si", 0.0115, 0.0257, 0.42], ["Si", 0.2145, 0.2345, 0.4173], ["Si", 0.9758, 0.502, 0.4223], ["Si", 0.2619, 0.7885, 0.4367], ["Si", 0.4541, 0.9749, 0.4069], ["Si", 0.7622, 0.3027, 0.4272], ["Si", 0.5003, 0.5297, 0.4091], ["Si", 0.7173, 0.7154, 0.4236], ["Ge", 0.1151, 0.3872, 0.38], ["Si", 0.3698, 0.1433, 0.378], ["Ge", 0.1176, 0.8685, 0.3838], ["Si", 0.3597, 0.6525, 0.3773], ["Ge", 0.6192, 0.3786, 0.3785], ["Si", 0.8639, 0.1422, 0.3862], ["Ge", 0.6248, 0.8725, 0.3815], ["Si", 0.8704, 0.635, 0.3798], ["Si", 0.994, 0.2513, 0.3383], ["Ge", 0.2471, 0.9944, 0.3381], ["Si", 0.9997, 0.751, 0.3372], ["Ge", 0.2523, 0.5063, 0.3368], ["Si", 0.5023, 0.2512, 0.3355], ["Ge", 0.7527, 0.0077, 0.3396], ["Si", 0.4982, 0.75, 0.3351], ["Ge", 0.7523, 0.5025, 0.3361], ["Si", 0.1236, 0.1264, 0.2947], ["Si", 0.3764, 0.3736, 0.2947], ["Si", 0.1236, 0.6264, 0.2947], ["Si", 0.3764, 0.8736, 0.2947], ["Si", 0.6236, 0.1264, 0.2947], ["Si", 0.8764, 0.3736, 0.2947], ["Si", 0.6236, 0.6264, 0.2947], ["Si", 0.8764, 0.8736, 0.2947], ["Si", 0.9986, 0.0014, 0.2535], ["Si", 0.2514, 0.2486, 0.2535], ["Si", 0.9986, 0.5014, 0.2535], ["Si", 0.2514, 0.7486, 0.2535], ["Si", 0.4986, 0.0014, 0.2535], ["Si", 0.7514, 0.2486, 0.2535], ["Si", 0.4986, 0.5014, 0.2535], ["Si", 0.7514, 0.7486, 0.2535], ["Ge", 0.1236, 0.3736, 0.2114], ["Si", 0.3764, 0.1264, 0.2114], ["Ge", 0.1236, 0.8736, 0.2114], ["Si", 0.3764, 0.6264, 0.2114], ["Ge", 0.6236, 0.3736, 0.2114], ["Si", 0.8764, 0.1264, 0.2114], ["Ge", 0.6236, 0.8736, 0.2114], ["Si", 0.8764, 0.6264, 0.2114], ["Si", 0.9986, 0.2486, 0.1684], ["Ge", 0.2514, 0.0014, 0.1684], ["Si", 0.9986, 0.7486, 0.1684], ["Ge", 0.2514, 0.5014, 0.1684], ["Si", 0.4986, 0.2486, 0.1684], ["Ge", 0.7514, 0.0014, 0.1684], ["Si", 0.4986, 0.7486, 0.1684], ["Ge", 0.7514, 0.5014, 0.1684], ["Si", 0.1236, 0.1264, 0.1263], ["Si", 0.3764, 0.3736, 0.1263], ["Si", 0.1236, 0.6264, 0.1263], ["Si", 0.3764, 0.8736, 0.1263], ["Si", 0.6236, 0.1264, 0.1263], ["Si", 0.8764, 0.3736, 0.1263], ["Si", 0.6236, 0.6264, 0.1263], ["Si", 0.8764, 0.8736, 0.1263], ["Si", 0.008, 0.9911, 0.0881], ["Si", 0.2519, 0.2454, 0.0853], ["Si", 0.999, 0.5007, 0.0834], ["Si", 0.2589, 0.7458, 0.086], ["Si", 0.5034, 0.9964, 0.0835], ["Si", 0.7514, 0.2475, 0.0863], ["Si", 0.4974, 0.5005, 0.0843], ["Si", 0.7571, 0.746, 0.0812], ["Ge", 0.1175, 0.3661, 0.0433], ["Si", 0.371, 0.1139, 0.0433], ["Ge", 0.1075, 0.8401, 0.0469], ["Si", 0.377, 0.6278, 0.0397], ["Ge", 0.618, 0.3623, 0.0445], ["Si", 0.8826, 0.1201, 0.05], ["Ge", 0.6236, 0.8694, 0.0373], ["Si", 0.8879, 0.622, 0.0361], ["Si", 0.0212, 0.2091, 0.0063], ["Ge", 0.2202, 0.9905, 0.0077], ["Si", 0.9588, 0.7461, 0.9804], ["Ge", 0.2561, 0.4784, 0.0006], ["Si", 0.4661, 0.2651, 0.0055], ["Ge", 0.7947, 0.9792, 0.003], ["Si", 0.5255, 0.7179, 0.9959], ["Ge", 0.7304, 0.5029, 0.0026], ["O", 0.7036, 0.159, 0.7147], ["O", 0.0909, 0.9516, 0.7491], ["O", 0.5126, 0.2836, 0.6942], ["O", 0.4655, 0.5776, 0.5195], ["Si", 0.8906, 0.0317, 0.6245], ["Si", 0.1549, 0.1379, 0.5519], ["O", 0.7938, 0.6011, 0.787], ["O", 0.7585, 0.7304, 0.472], ["O", 0.6007, 0.3273, 0.766], ["O", 0.6999, 0.51, 0.5041], ["O", 0.506, 0.2284, 0.8249], ["Si", 0.1898, 0.3509, 0.5027], ["O", 0.9851, 0.9764, 0.8214], ["Si", 0.7548, 0.6452, 0.5128], ["O", 0.3835, 0.3497, 0.9012], ["O", 0.5688, 0.5669, 0.5907], ["Si", 0.394, 0.4762, 0.8751], ["O", 0.4619, 0.791, 0.5817], ["O", 0.3766, 0.3739, 0.9926], ["Si", 0.906, 0.4977, 0.8734], ["O", 0.3734, 0.3726, 0.7702], ["O", 0.0229, 0.5262, 0.9015], ["O", 0.8437, 0.013, 0.9514], ["O", 0.5161, 0.2197, 0.9611], ["O", 0.8543, 0.0242, 0.7521], ["O", 0.1257, 0.1197, 0.4248], ["Si", 0.4255, 0.7314, 0.9074], ["O", 0.6034, 0.3493, 0.8985], ["Si", 0.3817, 0.2979, 0.6732], ["Si", 0.8104, 0.7371, 0.8067], ["Si", 0.8197, 0.7309, 0.8937], ["Si", 0.7868, 0.0405, 0.7081], ["O", 0.8978, 0.3695, 0.7658], ["O", 0.0436, 0.384, 0.5047], ["O", 0.9472, 0.5422, 0.6326], ["Si", 0.0625, 0.2008, 0.8661], ["O", 0.3936, 0.0316, 0.8179], ["O", 0.8906, 0.6044, 0.526], ["Si", 0.1198, 0.6234, 0.7271], ["O", 0.0191, 0.9754, 0.6092], ["Si", 0.209, 0.8596, 0.7705], ["Si", 0.88, 0.1435, 0.9339], ["O", 0.1674, 0.8332, 0.4738], ["O", 0.897, 0.8056, 0.7727], ["O", 0.847, 0.1546, 0.6022], ["O", 0.9585, 0.1319, 0.8922], ["O", 0.7499, 0.2053, 0.9265], ["O", 0.1243, 0.1142, 0.9921], ["O", 0.1209, 0.3144, 0.8897], ["O", 0.4546, 0.5891, 0.8992], ["O", 0.4307, 0.4698, 0.4491], ["O", 0.1783, 0.0608, 0.6802], ["O", 0.324, 0.6828, 0.4661], ["Si", 0.9498, 0.941, 0.7756], ["Si", 0.6927, 0.366, 0.5151], ["O", 0.0185, 0.8637, 0.5371], ["Si", 0.2531, 0.392, 0.7435], ["Si", 0.2711, 0.0616, 0.6393], ["Si", 0.6168, 0.858, 0.8555], ["O", 0.7677, 0.4378, 0.9539], ["O", 0.8795, 0.7362, 0.9377], ["O", 0.3235, 0.6646, 0.6285], ["Si", 0.1794, 0.8347, 0.9301], ["Si", 0.9094, 0.2479, 0.5698], ["Si", 0.4911, 0.3526, 0.7995], ["O", 0.3352, 0.926, 0.6373], ["Si", 0.4965, 0.0966, 0.8461], ["O", 0.8046, 0.3132, 0.5428], ["O", 0.9837, 0.9844, 0.4678], ["O", 0.8424, 0.3676, 0.8807], ["O", 0.0788, 0.5469, 0.5576], ["O", 0.0292, 0.5737, 0.464], ["Si", 0.3349, 0.8018, 0.6077], ["Si", 0.0665, 0.8551, 0.5836], ["O", 0.3653, 0.9011, 0.4366], ["O", 0.4838, 0.81, 0.8694], ["O", 0.3368, 0.9091, 0.7527], ["O", 0.9631, 0.503, 0.8275], ["O", 0.2289, 0.5254, 0.724], ["O", 0.2551, 0.1199, 0.7577], ["Si", 0.9099, 0.5102, 0.7816], ["O", 0.6109, 0.0028, 0.8451], ["Si", 0.1436, 0.0917, 0.7268], ["Si", 0.045, 0.4806, 0.6009], ["O", 0.0955, 0.7522, 0.9601], ["O", 0.2487, 0.9387, 0.9558], ["Si", 0.5805, 0.2201, 0.7318], ["O", 0.094, 0.8875, 0.8925], ["Si", 0.4938, 0.2603, 0.9145], ["O", 0.2227, 0.2645, 0.5413], ["O", 0.2425, 0.2805, 0.4635], ["O", 0.2047, 0.4813, 0.9483], ["Si", 0.1529, 0.455, 0.9034], ["Si", 0.3672, 0.5555, 0.4834], ["Si", 0.0161, 0.2841, 0.7754], ["O", 0.6252, 0.616, 0.984], ["O", 0.0007, 0.5717, 0.7489], ["O", 0.4746, 0.4603, 0.8327], ["O", 0.8931, 0.06, 0.6739], ["O", 0.0341, 0.1816, 0.7387], ["O", 0.6381, 0.7568, 0.6319], ["O", 0.2657, 0.2997, 0.7046], ["O", 0.1715, 0.4759, 0.6261], ["O", 0.1389, 0.3635, 0.7723], ["O", 0.9875, 0.3482, 0.5942], ["Si", 0.7401, 0.3481, 0.9166], ["Si", 0.312, 0.5161, 0.6217], ["O", 0.9071, 0.864, 0.0041], ["O", 0.4953, 0.1056, 0.7479], ["Si", 0.0872, 0.9286, 0.4984], ["O", 0.71, 0.9202, 0.6932], ["O", 0.0066, 0.2327, 0.8209], ["O", 0.3644, 0.1739, 0.6467], ["O", 0.1942, 0.8772, 0.8186], ["Si", 0.3785, 0.0448, 0.7692], ["O", 0.4778, 0.7715, 0.9518], ["O", 0.3867, 0.4334, 0.6543], ["O", 0.3634, 0.4635, 0.5787], ["O", 0.6859, 0.7236, 0.549], ["O", 0.0786, 0.6806, 0.6837], ["O", 0.207, 0.0976, 0.5966], ["O", 0.2804, 0.7519, 0.9071], ["O", 0.6947, 0.287, 0.4727], ["O", 0.2493, 0.504, 0.8683], ["O", 0.2542, 0.4821, 0.503], ["O", 0.6084, 0.6171, 0.4277], ["Si", 0.1088, 0.9573, 0.8498], ["O", 0.8877, 0.759, 0.8491], ["O", 0.2124, 0.8291, 0.5814], ["O", 0.7045, 0.8223, 0.8935], ["O", 0.4694, 0.1282, 0.893], ["O", 0.0091, 0.1622, 0.5475], ["O", 0.1772, 0.7285, 0.7555], ["Si", 0.4937, 0.4867, 0.5573], ["Si", 0.0121, 0.5309, 0.5123], ["Si", 0.5893, 0.7131, 0.587], ["O", 0.5662, 0.364, 0.5424], ["O", 0.7904, 0.9258, 0.618], ["O", 0.9509, 0.2405, 0.9635], ["O", 0.1622, 0.0931, 0.8568], ["O", 0.87, 0.4034, 0.4368], ["O", 0.1774, 0.0316, 0.5186], ["Si", 0.9692, 0.6775, 0.6502], ["O", 0.8495, 0.741, 0.6693], ["Si", 0.744, 0.8339, 0.6536], ["O", 0.0081, 0.7467, 0.6092], ["O", 0.6756, 0.794, 0.8143], ["O", 0.7923, 0.5884, 0.8834]]}, "definitions": "The barrier for holes is the channel's valence edge less the insulator's, and that for electrons is the insulator's conduction edge less the channel's. By our own rule, the glass's valence edge passes over one filled level for every 20 anions, which in oxides usually puts it 0.2 to 0.7 eV under the highest, and with nitrogen can put it further. Its conduction edge passes over up to as many empty levels that are spread over fewer than ten atoms.", "run_times": ["r²SCAN and HSE06 on the channel's crystal in our DFT code (8 atoms): 120 s on 16 vCPUs (Intel Xeon).", "melt, quench and vibrations of the glass with PET-MAD, 6 runs (117 atoms): 2,438 to 2,602 s each on 4 vCPUs (AMD EPYC).", "r²SCAN relaxation of the glass in our DFT code, 6 runs (117 atoms): 114 to 294 s each on 16 vCPUs (AMD EPYC, Intel Xeon).", "levels of the glass in our DFT code, once with HSE06 and twice with dielectric-dependent PBE0, 6 runs (117 atoms): 205 to 374 s each on 16 vCPUs (AMD EPYC, Intel Xeon).", "melt and quench of the insulator on the channel with PET-MAD, 10 runs (236 atoms): 714 to 3,580 s each on 16 vCPUs (AMD EPYC, Intel Xeon).", "r²SCAN relaxation of the stack in our DFT code, 10 runs (236 atoms): 109 to 450 s each on 16 vCPUs (AMD EPYC, Intel Xeon)."]}